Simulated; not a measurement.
{"formula": "Y2Ru5InB2", "space_group": "P4/mbm", "property": "electric field gradients and quadrupole couplings", "method": {"name": "r²SCAN", "program": "dft", "known_error": "In our tests on 74 crystals, 83 quadrupole couplings of various elements lay typically 10% from the measured ones, and within 25% four times in five, though small ones can be far off."}, "notes": ["The gradients are for atoms at rest. Vzz is the tensor's principal value of largest size. A coupling is the size of eQVzz/h, for the isotope's tabulated quadrupole moment Q (Stone, IAEA, INDC(NDS)-0833, 2021). A site's number counts its element's sites in the structure's order.", "Spin–orbit coupling is left out, which can move the gradients at and beside In. In our tests it moved some heavy elements' by next to nothing, and Bi's in Bi₂Se₃ by over half."], "caution": "Some of these results are doubtful; see the notes after them.", "structure": {"cell": {"a": 9.695, "c": 3.134}, "sites": [["Y", "4g", 0.1765, 0.6765, 0], ["Ru", "2c", 0, 0.5, 0.5], ["Ru", "8j", 0.0701, 0.2264, 0.5], ["In", "2a", 0, 0, 0], ["B", "4g", 0.3785, 0.8785, 0]], "relaxed_in": "r²SCAN", "starting_structure": "a calculated one from the Alexandria database"}, "values": {"sites": {"Y": {"Vzz_1e21_V_per_m2": 9.8, "asymmetry": 0.52}, "Ru1": {"Vzz_1e21_V_per_m2": -7.73, "asymmetry": 0.68, "isotope": "101Ru", "quadrupole_coupling_size_MHz": 85.9, "highest_NQR_line_MHz": 24.0}, "Ru2": {"Vzz_1e21_V_per_m2": 3.88, "asymmetry": 0.17, "isotope": "101Ru", "quadrupole_coupling_size_MHz": 43.2, "highest_NQR_line_MHz": 12.9}, "In": {"Vzz_1e21_V_per_m2": 6.15, "asymmetry": 0.0, "Vzz_axis": "along c", "isotope": "115In", "quadrupole_coupling_size_MHz": 115, "highest_NQR_line_MHz": 19.1}, "B": {"Vzz_1e21_V_per_m2": 0.26, "asymmetry": 0.74, "isotope": "11B", "quadrupole_coupling_size_MHz": 0.252, "highest_NQR_line_MHz": 0.137}}}, "ground_state": {"method": "r²SCAN", "program": "dft", "energy_above_hull_meV_per_atom": 21, "magnetic_order": "none"}, "notes_on_the_results": {"notes": ["By Löwdin's projections, In's p orbital along the axis of Vzz holds 0.72 electrons, and the two across it 0.83 each on average. These counts move charge from anions to cations, so they compare only between sites with like neighbours, and to about 0.03 electron. In our tests an imbalance of under 0.2 electron followed the gradient poorly.", "At Y, Ru1, Ru2 and B, a coarser mesh of k-points may change the gradient by up to a quarter, or by 0.04 × 10²¹ V/m² where it is small."]}, "run_times": {"this_property": ["r²SCAN single point with electric field gradients, 2 runs (20 atoms): 14 s (288 k-points) and 22 s (640 k-points) on 16 vCPUs (Intel Xeon).", "r²SCAN single point (20 atoms, 288 k-points): 25 s on 16 vCPUs (Intel Xeon).", "Together these used 16 vCPU-minutes."]}}